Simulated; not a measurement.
{"property": "capture of carriers at a defect's level", "host": "monoclinic HfO₂", "formula": "HfO2", "space_group": "P2_1/c", "defect": "Y on a site of Hf next to an interstitial F", "symbol": "Y_Hf–F_i", "level": "(-1/-2)", "method": "Every value is calculated by DFT, and not measured, in our plane-wave PAW DFT code. Each is under its method's name: the screened hybrid HSE06; DD-r²SCAN, which is r²SCAN with a share of 1/ε∞ = 0.22 of unscreened exact exchange; the middle-range hybrid HISS; or plain r²SCAN, whose gap is too narrow. The cell has 144 sites, on r²SCAN's lattice, with one mean-value k-point and smooth cutoffs centred on 510 eV (HSE06 and HISS) and 570 eV (DD-r²SCAN and r²SCAN). Each charge's start came from a search of many sites, shapes and spins in r²SCAN and HSE06, on an earlier build. HSE06 relaxed those starts. To find two states that a downhill path joins, one charge's structure is then given the other charge and relaxed. Each method relaxed both states at those spins, and followed each along the line through the minima, with closed shells kept unpolarised. Lower electronic states were searched for at both minima's structures, and not at the other points. The points take a looser SCF tolerance than the default, which moved a test's energy by under 0.2 meV. Where the carrier leaves its orbital on the defect, the difference of the two curves is extended as a straight line. Levels have Kumagai and Oba's correction (Phys. Rev. B 89, 195205), and count from that method's own band edges. The ions beyond the cell are added, as a second vibration that a point charge displaces, to the relaxation energies, Huang–Rhys factors, light, barriers and cross-sections. Cross-sections follow Alkauskas, Yan and Van de Walle (Phys. Rev. B 90, 075202), on each method's anharmonic curves. All take HSE06's electron–phonon coupling with the bands within 26 meV of the edge, uncorrected for the cell's charge, and a point charge's Sommerfeld factor at HSE06's harmonic mean mass. That analysis is by our own code. There is no spin–orbit coupling, dispersion term, vibrational entropy or narrowing of the gap by vibrations.", "lab_check": {"result": "This kind missed most of the marks that were set before it was compared with measurements. Only its levels passed. The figures are HSE06's, mostly for Si, Ge and GaN, and no gate oxide or silicon nitride was checked.", "levels": "Passed in HSE06 and DD-r²SCAN, and missed in the other two. 55 of 57 were found, and missed by 0.13 eV on average (10% of the gap), and by up to 0.67. DD-r²SCAN's missed by 0.13, HISS's by 0.18 and r²SCAN's by 0.28. Differences within a host missed by 0.14 eV, which is 90% of their mean size, though those over 0.2 eV had the right sign in 93% of pairs. The only three in oxides (Ga₂O₃ and ZnO) were all about 0.4 eV too shallow (34 to 71% of their depth). HSE06's gaps of GaN and AlN are 8% too narrow, and the other hybrids' 5 to 16% too wide. Oxides' gaps may be further off.", "relaxation_energies": "Missed. 20 were too large by 0.17 eV on average (53% of the measured mean), as an offset and not a factor, and the other hybrids' were larger still. In GaN about 0.07 eV of that comes from how the measured ones are defined. Changes within a host were good to 28%, and those over 0.1 eV had the right sign in 96% of pairs. Ten phonon energies were 37% too low, largely as they leave out the ions beyond the cell.", "light": "Missed. All 16 energies were too low, by 0.45 eV on average (17%; DD-r²SCAN's missed by 12% and HISS's by 11%) and by up to 1.3 in ZnO, though changes over 0.2 eV within a host all had the right sign. Ten widths in GaN were within 11% on average, but their order was unreliable.", "cross_sections": "Missed badly. 30 of 44 got a value. The 16 that release under three times their relaxation energy were off by a median factor of 10, and by up to 10⁵. The other 14 were off by a median factor of about 6,000, and by up to 10¹⁰ or more, nearly all too low, as were all 7 at attractive centres.", "barriers": "Missed. The cross-sections' own had a value for only 11, which missed by 0.02 eV on average, or as much as their size. Of the 16 classical barriers on the curves, 8 were under 0.1 eV, and the rest were 0.12 to 2.3 eV. So a high barrier or a small cross-section here doesn't show that the real capture is slow."}, "known_error": "A random sample, of 69 levels of 25 defects, was repeated in HSE06 in a cell about twice as large, at one k-point. In gaps over 2 eV the levels moved by 0.3% of the gap on average, the relaxation energies by 1.5% of their mean and the barriers by 5% of theirs. In narrower gaps those were 1.3%, 7% and 27%, the last mostly in a few cases. Cross-sections typically moved under twofold, but at worst by over 10⁵ (in Ge). By the later, fuller set of those repeats, about one in nine distances between the minima, and one in seven Huang–Rhys factors, moved by 10% or more. Searching 26 crossings in all coordinates changed their barriers by about 20% of their mean, and lowered 5 by over 0.1 eV. In a small cell, VASP's HSE06 repeated 172 sums of the two relaxation energies to 0.3% of their mean in the wider gaps, and to 0.5% in the narrower. In one more it ended in another electronic state, and was 55% higher. A barrier that rests on an extended curve is rough. Searching 61 defects again, with three times the random moves, found a lower state at 7 of their 183 stable charges (4%).", "definitions": "Q is the mass-weighted distance along the straight line from the higher charge's minimum (x = 0) to the lower's (x = 1). A charge's relaxation energy is its energy at the other's structure above its own minimum. Its phonon energy is from the cell's curvature along Q about that minimum, and its Huang–Rhys factor counts the phonons in its relaxation. A barrier on the curves is the least classical energy at which the two states meet, with the carrier at its band's edge. Tunnelling or a crossing off the line can make a real activation energy far lower, and a repulsive centre's field adds to it. Marcus's is (released − λ)²/4λ, for the mean relaxation energy λ, where the two are within twofold. A capture is inverted if it releases more than the final charge's relaxation energy. Light's energies are vertical ones, between the level and that band's edge. They're given where they lie in the gap and both charges keep the carrier on the defect, and don't show that it glows. A width is at half height, for a Gaussian. It takes one vibration along the line for all those in the cell, and so is narrower than they would give wherever soft and stiff ones both take part. A cross-section is for direct capture by many phonons alone, into one final structure, and is the coefficient over √(3kT/m), with the density-of-states mass. It leaves out capture through excited or hydrogen-like states, other vibrations, Auger capture and light, so a real one can be far larger. The carrier is taken to be in its band, though many oxides trap holes by themselves. A host's atom between the sites, with an empty site beside it, has sometimes just swung aside by about 1 Å, with its bonds whole. A small v is a vacancy.", "notes_with_values_in_HSE06_unless_they_name_another_method": ["In this host HSE06 traps a hole with no defect, about 0.11 eV from its band's edge. So a defect binds one only by as much as its level is deeper than that.", "Some of these results are doubtful; see the notes after them."], "band_gap_eV": {"HSE06": 5.72, "DD-r²SCAN": 6.58, "HISS": 6.58, "r²SCAN": 4.59}, "level_above_valence_band_eV": {"HSE06": 2.04, "DD-r²SCAN": 2.51, "HISS": 2.56, "r²SCAN": 1.31}, "distance_between_the_minima_u½Å": {"HSE06": 3.46, "DD-r²SCAN": 3.46, "HISS": 3.48, "r²SCAN": 3.32}, "longest_move_of_an_atom_Å": {"HSE06": 0.3, "DD-r²SCAN": 0.29, "HISS": 0.28, "r²SCAN": 0.3}, "part_of_each_relaxation_energy_from_ions_beyond_the_cell_eV": 0.28, "states": [{"charge": -1, "net_spin_μB": 1, "structure_in_HSE06": "One O lies between the sites, with 5 O at 2.06 to 2.65 Å, 2 Hf at 2.15 Å, 1 F at 2.34 Å and 1 Y at 2.42 Å. One Y lies on a 7-fold site of Hf, with 7 O at 2.16 to 2.42 Å and 1 F at 2.32 Å. One F lies 0.89 Å from a 3-fold site of O, with 2 Hf at 2.15 to 2.24 Å, 1 Y at 2.32 Å and 6 O at 2.32 to 2.71 Å.", "relaxation_is_a_rough_one_from_an_extended_curve_in": "r²SCAN", "relaxation_energy_eV": {"HSE06": 1.47, "DD-r²SCAN": 1.53, "HISS": 1.61, "r²SCAN": 1.25}, "phonon_energy_meV": {"HSE06": 31, "DD-r²SCAN": 32, "HISS": 32, "r²SCAN": 30}, "Huang_Rhys_factor": {"HSE06": 41.0, "DD-r²SCAN": 43.0, "HISS": 45.0, "r²SCAN": 36.0}}, {"charge": -2, "net_spin_μB": 0, "structure_in_HSE06": "One O lies between the sites, with 2 Hf at 2.04 to 2.18 Å, 1 Y at 2.28 Å, 1 F at 2.35 Å and 3 O at 2.42 to 2.57 Å. One Y lies on a 7-fold site of Hf, with 7 O at 2.16 to 2.46 Å and 1 F at 2.37 Å. One F lies between the sites, with 3 Hf at 2.14 to 2.75 Å, 5 O at 2.29 to 2.62 Å and 1 Y at 2.37 Å. A 3-fold site of O is empty, 1.39 Å from the O, 1.84 Å from the Y and 1.05 Å from the F.", "relaxation_energy_eV": {"HSE06": 1.81, "DD-r²SCAN": 1.84, "HISS": 1.9, "r²SCAN": 1.64}, "phonon_energy_meV": {"HSE06": 31, "DD-r²SCAN": 32, "HISS": 32, "r²SCAN": 31}, "Huang_Rhys_factor": {"HSE06": 52.0, "DD-r²SCAN": 52.0, "HISS": 53.0, "r²SCAN": 47.0}}], "electron_capture": {"reaction": "Y_Hf–F_i(-1) + e⁻ → Y_Hf–F_i(-2)", "centre": "repulsive", "energy_released_eV": {"HSE06": 3.68, "DD-r²SCAN": 4.07, "HISS": 4.02, "r²SCAN": 3.28}, "Marcus's_barrier_eV": {"HSE06": 0.64, "DD-r²SCAN": 0.85, "HISS": 0.73, "r²SCAN": 0.58}, "emitted_light_eV": {"HSE06": 1.87, "DD-r²SCAN": 2.24, "HISS": 2.12, "r²SCAN": 1.64}, "its_width_at_0_K_eV": {"HSE06": 0.67, "DD-r²SCAN": 0.67, "HISS": 0.68, "r²SCAN": 0.64}, "absorbed_light_that_frees_the_carrier_eV": {"HSE06": 5.15, "DD-r²SCAN": 5.6, "HISS": 5.63}, "direct_multiphonon_cross_section_at_300_K_cm²": {"HSE06": 4e-23, "DD-r²SCAN": "under 1e-24", "HISS": 4e-24, "r²SCAN": 2.4e-22}, "in_HSE06": {"coupling_eV_per_u½Å": 0.0036, "coupling_taken_at": "Y_Hf–F_i(-2)", "Sommerfeld_factor_at_300_K": 0.009, "coefficient_at_300_K_cm³_per_s": 3.8e-16, "cross_section_cm²": {"150 K": "under 1e-24", "450 K": 8.9e-22}, "its_activation_energy_near_300_K_eV": 0.2}}, "hole_capture": {"reaction": "Y_Hf–F_i(-2) + h⁺ → Y_Hf–F_i(-1)", "centre": "attractive", "energy_released_eV": {"HSE06": 2.04, "DD-r²SCAN": 2.51, "HISS": 2.56, "r²SCAN": 1.31}, "barrier_rests_on_an_extended_curve_in": "HSE06, DD-r²SCAN and r²SCAN", "barrier_on_the_curves_eV": {"HSE06": 0.07, "r²SCAN": 0.0}, "Marcus's_barrier_eV": {"HSE06": 0.02, "DD-r²SCAN": 0.1, "HISS": 0.09, "r²SCAN": 0.0}, "emitted_light_eV": {"HSE06": 0.57, "DD-r²SCAN": 0.98, "HISS": 0.95}, "its_width_at_0_K_eV": {"DD-r²SCAN": 0.54, "HISS": 0.56}, "absorbed_light_that_frees_the_carrier_eV": {"HSE06": 3.85, "DD-r²SCAN": 4.34, "HISS": 4.46, "r²SCAN": 2.95}, "doubts_on_the_cross_section": "An attractive centre often captures much faster through its hydrogen-like states.", "direct_multiphonon_cross_section_at_300_K_cm²": {"HSE06": 1.1e-16, "DD-r²SCAN": 2.8e-18, "HISS": 6.1e-18, "r²SCAN": 6.7e-16}, "its_range_among_the_hybrids_in_decades": 1.6, "in_HSE06": {"coupling_eV_per_u½Å": 0.0007, "coupling_taken_at": "Y_Hf–F_i(-1)", "Sommerfeld_factor_at_300_K": 30.0, "coefficient_at_300_K_cm³_per_s": 7.2e-10, "cross_section_cm²": {"150 K": 1.3e-16, "450 K": 1.1e-16}, "its_activation_energy_near_300_K_eV": 0.0}}, "agreement_between_methods": {"the_level_lies": {"in the gap's lower half": "HSE06, DD-r²SCAN, HISS and r²SCAN"}, "the_lower_barrier_on_the_curves_is": {"the hole's": "HSE06, DD-r²SCAN, HISS and r²SCAN"}, "the_electron's_capture_is": {"inverted": "HSE06, DD-r²SCAN, HISS and r²SCAN"}, "the_hole's_capture_is": {"inverted": "HSE06, DD-r²SCAN, HISS and r²SCAN"}, "range_of_λ_among_the_hybrids_as_percent_of_its_mean": 7}, "atoms_in_HSE06": {"orbital_that_takes_the_carrier": "By Löwdin's projections at x = 0.5 and one k-point, which can make like atoms differ, it has 54% on O1 (mostly p) and 30% on O2 (mostly p), and 2% on the half of the atoms that is furthest from the defect.", "bonds_and_near_distances_that_change_most_Å_from_-1_to_-2": ["O1–O2 2.06 → 2.42", "Hf5–O1 3.254 → 2.995", "Hf4–F1 2.911 → 2.750", "O1–Y1 2.421 → 2.279", "Hf1–O10 2.269 → 2.394", "Hf2–O1 2.155 → 2.039", "O8–Y1 2.349 → 2.459"], "columns": "atom | place at x = 0, in Å from the defect's middle | move to x = 1, in Å | moments at x = 0 and 1, in μB | Bader charges likewise", "nearest_atoms": ["O1 | -0.91 0.13 1.04 | -0.13 0.08 -0.27 | 0.58 0.00 | -0.98 -1.36", "Y1 | 1.14 0.76 -0.08 | -0.12 -0.03 0.04 | 0.01 0.00 | 2.28 2.27", "F1 | -0.23 -0.90 -0.95 | 0.04 -0.15 -0.07 | 0.00 0.00 | -0.82 -0.82", "O2 | -1.05 -1.37 2.43 | -0.04 -0.09 0.09 | 0.35 0.00 | -1.14 -1.35", "Hf1 | -2.04 0.44 2.84 | 0.07 -0.05 -0.10 | 0.00 0.00 | 2.77 2.76", "Hf2 | -1.68 -1.77 0.38 | 0.05 0.06 0.03 | 0.00 0.00 | 2.78 2.75", "O3 | 0.09 2.54 0.56 | 0.06 0.09 -0.03 | 0.02 0.00 | -1.35 -1.35", "O4 | 1.94 -0.75 1.35 | -0.03 -0.01 0.02 | 0.00 0.00 | -1.42 -1.42", "Hf3 | -1.25 0.41 -2.46 | -0.01 -0.01 0.01 | 0.00 0.00 | 2.76 2.76", "O5 | 0.40 1.49 -2.08 | -0.01 -0.01 0.01 | 0.00 0.00 | -1.37 -1.37", "O6 | 0.01 -0.99 -3.26 | 0.01 0.04 -0.04 | 0.00 0.00 | -1.34 -1.34", "O7 | 2.39 1.90 1.54 | 0.00 -0.01 0.00 | 0.00 0.00 | -1.42 -1.42", "O8 | 2.83 1.98 -1.18 | -0.01 0.00 0.00 | 0.00 0.00 | -1.42 -1.42", "O9 | 2.40 -0.78 -1.39 | -0.01 0.00 0.01 | 0.00 0.00 | -1.40 -1.40", "Hf4 | 1.64 -2.16 -2.79 | -0.02 0.01 0.01 | 0.00 0.00 | 2.78 2.78", "Hf5 | -3.86 0.84 -0.14 | 0.04 -0.01 0.00 | 0.00 0.00 | 2.77 2.77", "O10 | -3.17 1.96 4.07 | 0.00 0.01 -0.01 | 0.00 0.00 | -1.41 -1.41"]}, "curves_in_HSE06": {"columns": "x | Q in u½Å | the cell's energy in eV above its own minimum, of Y_Hf–F_i(-1) | of Y_Hf–F_i(-2). Brackets mark a point that the curve leaves out, as one charge's electrons are changing their state there or before it, and a dash one that wasn't obtained.", "points": ["-1.24 | -4.29 | 2.612 | (7.262)", "-0.93 | -3.24 | 1.419 | (5.915)", "-0.63 | -2.19 | 0.618 | 4.253", "-0.33 | -1.13 | 0.156 | 2.752", "0.00 | 0.00 | 0.000 | 1.525", "0.25 | 0.87 | 0.084 | 0.840", "0.50 | 1.73 | 0.324 | 0.367", "0.75 | 2.60 | 0.699 | 0.090", "1.00 | 3.46 | 1.185 | 0.000", "1.31 | 4.54 | (1.841) | 0.134", "1.66 | 5.75 | – | 0.593", "2.02 | 7.00 | – | 1.394", "2.40 | 8.33 | – | 2.596"]}, "host_crystal": {"primitive_cell_Å": ["5.1136 0.0000 -0.0068", "0.0000 5.1816 0.0000", "-0.8647 0.0000 5.2237"], "supercell_matrix": [[-1, 2, -1], [1, 2, 1], [2, -1, -1]], "nearest_image_Å": 12.4, "means_over_directions_in_r²SCAN": {"optical_permittivity": 4.55, "static_permittivity": 17.6, "mean_longitudinal_optical_phonon_meV": 83}, "masses_of_one_band_and_valley_in_HSE06": {"electron": {"density_of_states": 1.6, "harmonic_mean": 1.3}, "hole": {"density_of_states": 3.1, "harmonic_mean": 2.7}}}, "notes_on_the_results": {"notes_with_values_in_HSE06_unless_they_name_another_method": ["This Y_Hf–F_i(-2) lies 0.40 eV above the lowest that was found at that charge, and so is metastable. The level between the two charges' lowest states is at 1.64 eV from the valence band's edge."]}, "run_times": ["HSE06 relaxation and search for lower electronic states in our DFT code, 4 runs (145 atoms): 28 to 46 s each on one H100.", "HSE06 in our DFT code: both charges' relaxations, the points of both curves, and the searches for lower electronic states (145 atoms): 224 s on one H100.", "HSE06 relaxation of the perfect supercell, and band edges in the primitive cell, in our DFT code (144 atoms): 19 s on one H200.", "HSE06 electron–phonon couplings with the band edges in our DFT code (145 atoms): 196 s on one H100.", "DD-r²SCAN in our DFT code: both charges' relaxations, the points of both curves, and the searches for lower electronic states (145 atoms): 320 s on one H100.", "DD-r²SCAN relaxation of the perfect supercell, and band edges in the primitive cell, in our DFT code (144 atoms): 26 s on one H200.", "HISS in our DFT code: both charges' relaxations, the points of both curves, and the searches for lower electronic states (145 atoms): 300 s on one H100.", "HISS relaxation of the perfect supercell, and band edges in the primitive cell, in our DFT code (144 atoms): 49 s on one H200.", "r²SCAN in our DFT code: both charges' relaxations, the points of both curves, and the searches for lower electronic states (145 atoms): 1,066 s on 32 vCPUs (Intel Xeon 6975P-C).", "r²SCAN relaxation of the perfect supercell, and band edges in the primitive cell, in our DFT code (144 atoms): 21 s on 32 vCPUs (AMD EPYC)."]}